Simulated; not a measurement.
{"formula": "MnVAsO6", "space_group": "P-31c", "property": "effective masses", "method": {"name": "r²SCAN+U without spin–orbit coupling or phonons, as the bare bands' conductivity masses, averaged over each edge's carriers at 300 K", "program": "The DFT code and BoltzTraP2 26.3.1", "known_error": "We have no test on magnets, whose masses depend strongly on the functional and the U."}, "notes": ["A carrier's mass is the harmonic mean over directions.", "The distance to the next band is the least at one k-point, among the states within 0.1 eV of the edge.", "A density-of-states mass is that of one band with both spins which would hold as many carriers.", "The moments are held in their order, which a real crystal may have lost at 300 K. Another order, even of nearly the same energy, can halve or double a heavy mass.", "These masses can depend strongly on the U, and with the same U two codes differed by a quarter in one of our tests. Real carriers in such a crystal may hop as small polarons, which are left out.", "The remaining notes are on the crystal's structure and ground state.", "In our tests on oxides of divalent Mn or Ni, the gap in r²SCAN with a U was mostly too narrow, by up to 1.8 eV.", "r²SCAN+U can choose the wrong magnetic order, or give one to a crystal that really has none."], "caution": "Some of these results are doubtful; see the notes after them.", "values": {"electron_mass_mₑ": 1.1, "electron_masses_by_direction_mₑ": {"in the ab plane": 0.78, "along c": 6.8}, "electron_density_of_states_mass_mₑ": 0.88, "effective_density_of_conduction_states_at_300_K_per_cm3": 2.1e+19, "conduction_bottom_at": "Γ", "distance_to_the_next_conduction_band_of_its_spin_eV": 0.0, "distance_to_the_conduction_bottom_of_the_other_spin_eV": 0.2, "hole_mass_mₑ": 1.3, "hole_masses_by_direction_mₑ": {"in the ab plane": 1.4, "along c": 1.1}, "hole_density_of_states_mass_mₑ": 1.7, "effective_density_of_valence_states_at_300_K_per_cm3": 5.5e+19, "valence_top_at": "M", "distance_to_the_next_valence_band_of_its_spin_eV": 0.31, "distance_to_the_valence_top_of_the_other_spin_eV": 1.46}, "structure": {"cell": {"a": 4.869, "c": 9.195}, "sites": [["Mn", "2b", 0, 0, 0], ["V", "2c", "1/3", "2/3", 0.25], ["As", "2d", "2/3", "1/3", 0.25], ["O", "12i", 0.0073, 0.371, 0.6395]], "relaxed_in": "r²SCAN+U (U = 1.7 eV on Mn and 1 eV on V)", "starting_structure": "a calculated one from the Alexandria database"}, "ground_state": {"method": "r²SCAN+U", "program": "dft", "energy_above_hull_meV_per_atom": 67, "magnetic_order": "ferromagnetic", "kind_of_order_is_decided_in_this_method": false}, "notes_on_the_results": {"notes": ["The gap of these bands, 0.42 eV, is well under HSE06's, 1.26, but HSE06 can overstate the gaps of such compounds, so either may be the nearer.", "The real crystal may be a metal, without these band edges.", "The remaining notes are on the crystal's structure and ground state.", "The magnetic order is undecided, since the lowest states are too close to rank with confidence.", "The gap depends on the order: in r²SCAN+U and on the same k-points, another state, with opposed spins and no net moment, has a gap that is 0.28 eV wider."]}, "run_times": {"this_property": ["r²SCAN+U single point with band energies, 5 runs (18 atoms, 256 k-points, spin-polarised): from 14 s (bands at 44 k-points) to 41 s (bands at 320 k-points) on 16 vCPUs (AMD EPYC), summing to 2.5 min.", "BoltzTraP2, band interpolation and Boltzmann transport (18 atoms, 6 bands, 459 irreducible k-points): 6 s on 4 vCPUs (AMD EPYC).", "Together these used 40 vCPU-minutes."]}}